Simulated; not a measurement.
{"formula": "Ba2Ir3As4", "space_group": "Fmmm", "property": "Bader charges", "method": {"name": "r²SCAN, with Bader's analysis of the density", "program": "our DFT code", "known_error": "In our tests on over 100 crystals, our DFT code's and VASP's mean charges of an element differed by 0.01 e in the median, and by about 0.3 e at most, in perchlorates, where our DFT code's match a calculation with all the electrons."}, "notes": ["Sites are numbered by element in the order of the structure's list, and are given only where an element's atoms differ by 0.05 e or more.", "A Bader charge is not an oxidation state: in a salt it's usually smaller, and in an alloy it also counts how the atoms share the space.", "Our own script averages the atoms' charges, and gives any maximum of the density on a bond between two like atoms of a non-metal or metalloid to those atoms.", "Electrons between the atoms, as in an electride, count as an atom's unless the density has a maximum there.", "The values leave out spin–orbit coupling."], "structure": {"cell": {"a": 5.91, "b": 10.12, "c": 14.246}, "sites": [["Ba", "8i", 0, 0, 0.3576], ["Ir", "4a", 0, 0, 0], ["Ir", "8e", 0.25, 0.25, 0], ["As", "16m", 0, 0.1649, 0.1267]], "relaxed_in": "r²SCAN", "starting_structure": "a calculated one from the Alexandria database"}, "values": {"mean_charges_e": {"Ba": 1.37, "Ir": -0.46, "As": -0.34}, "charges_of_unlike_sites_e": {"Ir1": -0.49, "Ir2": -0.44}, "mean_basin_volumes_Å3": {"Ba": 26.4, "Ir": 20.3, "As": 24.8}}, "ground_state": {"method": "r²SCAN", "program": "our DFT code", "energy_above_hull_meV_per_atom": 80, "magnetic_order": "none"}, "run_times": {"this_property": ["Our DFT code, r²SCAN single point with Bader charges (9 atoms, 448 k-points): 63 s on 4 vCPUs (Intel Xeon)."]}}